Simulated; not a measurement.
{"formula": "TiV3Te8", "space_group": "R-3m", "property": "magnetic ground state among collinear orders", "method": {"name": "r²SCAN+rVV10", "program": "dft", "known_error": "On metals of V to Ni other than oxides and halides in our tests, it told rightly whether a magnet has a net moment or is an antiferromagnet in 82 of 96, made strong magnets' net moments 14% too large on average, and gave moments to 13 of 22 that have no magnetic order. Its competing phases and elements may have used any of our builds. Put on one zero, their energies agreed within 0.13 meV per atom in nine of ten, but about one magnetic run in fifty ended in another state."}, "notes": ["The moments are spins alone, and a site's is that within a sphere whose radius is about 0.4 of its atom's shortest bond.", "A label such as Te2 counts that element's sites, in the structure's order.", "The values with spin–orbit coupling rest on a further run, with no atom moved and the spins started along c. All the others leave it out.", "The polarisation is averaged over about 0.1 eV.", "Moments that are too large can reverse the polarisation's sign, as they do in iron.", "In our tests, without rVV10, r²SCAN made most magnetic metals' net moments too large, a few by over half. A weak moment can be several times too large, and even a large one may not be real."], "caution": "Some of these results are doubtful; see the notes after them.", "structure": {"cell": {"a": 7.338, "c": 20.821}, "sites": [["Ti", "3a", 0, 0, 0], ["V", "9e", 0.5, 0, 0], ["Te", "6c", 0, 0, 0.2517], ["Te", "18h", 0.1658, 0.8342, 0.5837]], "relaxed_in": "r²SCAN+rVV10", "starting_structure": "a calculated one from the Alexandria database"}, "values": {"magnetic_order": "ferromagnetic", "kind_of_order_is_decided_in_this_method": false, "net_moment_μB_per_formula_unit": 4.17, "magnetisation_T": 0.15, "site_moments_μB": {"Ti": 0.15, "V": 1.58, "Te2": -0.1, "Te1": -0.15}, "spin_polarisation_at_fermi_level_percent": 53, "with_spin_orbit": {"sizes_of_spin_moments_μB": {"V": 1.6}, "net_spin_moment_μB_per_formula_unit": 4.27}, "without_it_on_the_same_k_points": {"sizes_of_spin_moments_μB": {"V": 1.57}, "net_spin_moment_μB_per_formula_unit": 4.08}, "list_of_orders": [{"order": "parallel spins", "energy_meV_per_magnetic_atom": 0}, {"order": "spins opposed in none of the V–V pairs at 3.67 Å, none at 6.35 Å and all at 7.26 Å", "energy_meV_per_magnetic_atom": 3.4}, {"order": "spins opposed in 2/3 of the V–V pairs at 3.67 Å, 2/3 at 6.35 Å and 1/3 at 7.26 Å", "energy_meV_per_magnetic_atom": 35}, {"order": "spins opposed in 2/3 of the V–V pairs at 3.67 Å, 2/3 at 6.35 Å and 2/3 at 7.26 Å", "energy_meV_per_magnetic_atom": 36}]}, "ground_state": {"method": "r²SCAN+rVV10", "program": "dft", "energy_above_hull_meV_per_atom": 78}, "notes_on_the_results": {"notes": ["By their coarse meshes of k-points, the list's energies can be several meV off.", "The crystal's relaxation began in space group C2/m with 12 atoms in the primitive cell, and ended within 0.03 Å of the higher symmetry of space group R-3m.", "The magnetic order is undecided, since the lowest states are too close to rank with confidence. One of them has opposed spins and no net moment, and the values are for another.", "This is the lowest state found from seven collinear starts. The list's distances and energies, per V, are from rougher runs with fewer k-points, on the structure relaxed from parallel spins. With the two compared states relaxed and with the full k-points, the best other state lies 0.8 meV per V higher. The list leaves out further states, from +45 up."]}}